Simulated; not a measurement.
{"formula": "Ba2SeS6", "space_group": "P-1", "property": "infrared spectrum", "method": {"name": "r²SCAN+rVV10, from the harmonic vibrations at Γ and the Born charges, with the response to a field in r²SCAN", "program": "dft", "known_error": "In our tests of r²SCAN on 200 measured infrared and Raman lines of 41 crystals, half of the frequencies were within 1.6% and nine in ten within 7%, soft ones worst, but no intensity was compared with a measurement."}, "notes": ["By symmetry, the optical modes are 27Ag, seen in Raman spectra alone; and 24Au, seen in infrared spectra alone.", "Only a few kinds of bond are examined in naming a mode's motion, so it may also stretch others.", "The lines are at their harmonic, transverse frequencies. Stability away from Γ wasn't calculated. Intensities are areas, averaged over directions and for a mole of the formula as it's written. A relative one has the largest as 100, and is null where symmetry forbids the line. Only the main shares of the kinetic energy are given.", "The remaining notes are on the crystal's structure and ground state.", "The gap in r²SCAN+rVV10 is typically 20 to 30% too narrow, by our tests."], "caution": "Some of these results are doubtful; see the notes after them.", "values": {"infrared_active_lines": 24, "strongest_line_cm-1": 456, "its_intensity_km_per_mol": 191, "total_intensity_km_per_mol": 1146, "highest_polar_longitudinal_frequency_cm-1": 478, "lines": [{"frequency_cm-1": 33, "symmetry": "Au", "relative_intensity": 10, "raman_active": false, "kinetic_energy": "S 56%, Se 24%, Ba 19%", "motion": "turns SeS₂ groups"}, {"frequency_cm-1": 45, "symmetry": "Au", "relative_intensity": 13, "raman_active": false, "kinetic_energy": "Ba 43%, S 37%, Se 20%"}, {"frequency_cm-1": 45, "symmetry": "Ag", "relative_intensity": null, "raman_active": true, "kinetic_energy": "Ba 52%, Se 24%, S 24%"}, {"frequency_cm-1": 48, "symmetry": "Au", "relative_intensity": 2, "raman_active": false, "kinetic_energy": "Ba 64%, S 29%"}, {"frequency_cm-1": 51, "symmetry": "Ag", "relative_intensity": null, "raman_active": true, "kinetic_energy": "Se 44%, Ba 44%"}, {"frequency_cm-1": 56, "symmetry": "Ag", "relative_intensity": null, "raman_active": true, "kinetic_energy": "Ba 71%, Se 17%"}, {"frequency_cm-1": 61, "symmetry": "Au", "relative_intensity": 28, "raman_active": false, "kinetic_energy": "Ba 51%, Se 32%, S 17%"}, {"frequency_cm-1": 61, "symmetry": "Ag", "relative_intensity": null, "raman_active": true, "kinetic_energy": "Ba 71%, S 25%"}, {"frequency_cm-1": 64, "symmetry": "Ag", "relative_intensity": null, "raman_active": true, "kinetic_energy": "Ba 67%, Se 18%, S 15%"}, {"frequency_cm-1": 71, "symmetry": "Ag", "relative_intensity": null, "raman_active": true, "kinetic_energy": "Ba 52%, S 43%"}, {"frequency_cm-1": 78, "symmetry": "Ag", "relative_intensity": null, "raman_active": true, "kinetic_energy": "Ba 53%, S 26%, Se 21%"}, {"frequency_cm-1": 80, "symmetry": "Au", "relative_intensity": 0, "raman_active": false, "kinetic_energy": "Ba 60%, Se 24%, S 16%"}, {"frequency_cm-1": 81, "symmetry": "Ag", "relative_intensity": null, "raman_active": true, "kinetic_energy": "Se 39%, S 38%, Ba 24%", "motion": "shifts SeS₂ groups"}, {"frequency_cm-1": 88, "symmetry": "Au", "relative_intensity": 10, "raman_active": false, "kinetic_energy": "S 63%, Se 20%, Ba 17%"}, {"frequency_cm-1": 92, "symmetry": "Ag", "relative_intensity": null, "raman_active": true, "kinetic_energy": "Ba 45%, S 34%, Se 21%"}, {"frequency_cm-1": 95, "symmetry": "Au", "relative_intensity": 29, "raman_active": false, "kinetic_energy": "Ba 50%, Se 25%, S 24%"}, {"frequency_cm-1": 98, "symmetry": "Ag", "relative_intensity": null, "raman_active": true, "kinetic_energy": "Se 45%, S 31%, Ba 24%"}, {"frequency_cm-1": 109, "symmetry": "Au", "relative_intensity": 43, "raman_active": false, "kinetic_energy": "Se 37%, S 36%, Ba 27%"}, {"frequency_cm-1": 110, "symmetry": "Ag", "relative_intensity": null, "raman_active": true, "kinetic_energy": "S 84%, Ba 15%"}, {"frequency_cm-1": 113, "symmetry": "Au", "relative_intensity": 8, "raman_active": false, "kinetic_energy": "S 74%"}, {"frequency_cm-1": 123, "symmetry": "Ag", "relative_intensity": null, "raman_active": true, "kinetic_energy": "S 83%"}, {"frequency_cm-1": 125, "symmetry": "Au", "relative_intensity": 30, "raman_active": false, "kinetic_energy": "S 74%, Ba 21%"}, {"frequency_cm-1": 132, "symmetry": "Au", "relative_intensity": 83, "raman_active": false, "kinetic_energy": "S 73%, Ba 26%"}, {"frequency_cm-1": 133, "symmetry": "Ag", "relative_intensity": null, "raman_active": true, "kinetic_energy": "S 74%, Ba 16%"}, {"frequency_cm-1": 143, "symmetry": "Ag", "relative_intensity": null, "raman_active": true, "kinetic_energy": "S 91%"}, {"frequency_cm-1": 143, "symmetry": "Au", "relative_intensity": 11, "raman_active": false, "kinetic_energy": "S 81%"}, {"frequency_cm-1": 148, "symmetry": "Ag", "relative_intensity": null, "raman_active": true, "kinetic_energy": "S 81%, Ba 19%"}, {"frequency_cm-1": 150, "symmetry": "Au", "relative_intensity": 36, "raman_active": false, "kinetic_energy": "S 77%", "motion": "turns SeS₂ groups"}, {"frequency_cm-1": 159, "symmetry": "Au", "relative_intensity": 45, "raman_active": false, "kinetic_energy": "S 86%"}, {"frequency_cm-1": 159, "symmetry": "Ag", "relative_intensity": null, "raman_active": true, "kinetic_energy": "S 77%", "motion": "turns SeS₂ groups"}, {"frequency_cm-1": 172, "symmetry": "Ag", "relative_intensity": null, "raman_active": true, "kinetic_energy": "S 92%"}, {"frequency_cm-1": 177, "symmetry": "Ag", "relative_intensity": null, "raman_active": true, "kinetic_energy": "S 96%", "motion": "turns SeS₂ groups"}, {"frequency_cm-1": 188, "symmetry": "Au", "relative_intensity": 9, "raman_active": false, "kinetic_energy": "S 96%"}, {"frequency_cm-1": 201, "symmetry": "Au", "relative_intensity": 5, "raman_active": false, "kinetic_energy": "S 95%", "motion": "bends S₄ groups"}, {"frequency_cm-1": 203, "symmetry": "Ag", "relative_intensity": null, "raman_active": true, "kinetic_energy": "S 97%", "motion": "bends S₄ groups"}, {"frequency_cm-1": 212, "symmetry": "Ag", "relative_intensity": null, "raman_active": true, "kinetic_energy": "S 92%", "motion": "bends SeS₂ groups"}, {"frequency_cm-1": 213, "symmetry": "Au", "relative_intensity": 28, "raman_active": false, "kinetic_energy": "S 88%", "motion": "bends SeS₂ groups"}, {"frequency_cm-1": 243, "symmetry": "Ag", "relative_intensity": null, "raman_active": true, "kinetic_energy": "S 97%", "motion": "bends S₄ groups"}, {"frequency_cm-1": 249, "symmetry": "Au", "relative_intensity": 2, "raman_active": false, "kinetic_energy": "S 99%", "motion": "bends S₄ groups"}, {"frequency_cm-1": 287, "symmetry": "Au", "relative_intensity": 38, "raman_active": false, "kinetic_energy": "S 99%", "motion": "bends S₄ groups"}, {"frequency_cm-1": 290, "symmetry": "Ag", "relative_intensity": null, "raman_active": true, "kinetic_energy": "S 100%", "motion": "bends S₄ groups"}, {"frequency_cm-1": 350, "symmetry": "Au", "relative_intensity": 15, "raman_active": false, "kinetic_energy": "S 90%", "motion": "stretches S–S"}, {"frequency_cm-1": 356, "symmetry": "Ag", "relative_intensity": null, "raman_active": true, "kinetic_energy": "S 90%", "motion": "stretches S–S"}, {"frequency_cm-1": 358, "symmetry": "Ag", "relative_intensity": null, "raman_active": true, "kinetic_energy": "S 85%", "motion": "stretches Se–S"}, {"frequency_cm-1": 359, "symmetry": "Au", "relative_intensity": 22, "raman_active": false, "kinetic_energy": "S 85%", "motion": "stretches Se–S"}, {"frequency_cm-1": 440, "symmetry": "Au", "relative_intensity": 18, "raman_active": false, "kinetic_energy": "S 100%", "motion": "stretches S–S"}, {"frequency_cm-1": 445, "symmetry": "Ag", "relative_intensity": null, "raman_active": true, "kinetic_energy": "S 100%", "motion": "stretches S–S"}, {"frequency_cm-1": 456, "symmetry": "Au", "relative_intensity": 100, "raman_active": false, "kinetic_energy": "S 100%", "motion": "stretches S–S"}, {"frequency_cm-1": 463, "symmetry": "Ag", "relative_intensity": null, "raman_active": true, "kinetic_energy": "S 100%", "motion": "stretches S–S"}, {"frequency_cm-1": 477, "symmetry": "Au", "relative_intensity": 14, "raman_active": false, "kinetic_energy": "S 100%", "motion": "stretches S–S"}, {"frequency_cm-1": 477, "symmetry": "Ag", "relative_intensity": null, "raman_active": true, "kinetic_energy": "S 100%", "motion": "stretches S–S"}]}, "structure": {"cell": {"a": 6.223, "b": 8.821, "c": 9.433, "alpha": 76.45, "beta": 87.3, "gamma": 80.09}, "sites": [["Ba", "2i", 0.2417, 0.2675, 0.0416], ["Ba", "2i", 0.2467, 0.7614, 0.5651], ["Se", "2i", 0.3657, 0.8537, 0.1842], ["S", "2i", 0.0192, 0.5, 0.2444], ["S", "2i", 0.1949, 0.8667, 0.9771], ["S", "2i", 0.2428, 0.2635, 0.5337], ["S", "2i", 0.2654, 0.1131, 0.3908], ["S", "2i", 0.2657, 0.4841, 0.3862], ["S", "2i", 0.2954, 0.6598, 0.905]], "relaxed_in": "r²SCAN+rVV10", "starting_structure": "a calculated one from the Alexandria database"}, "ground_state": {"method": "r²SCAN+rVV10", "program": "dft", "energy_above_hull_meV_per_atom": 109, "magnetic_order": "none"}, "notes_on_the_results": {"notes": ["The second strongest line, at 132 cm⁻¹, is 83% as strong as the strongest, so a small error could make them change places.", "The Born charges, as means over directions and each element's atoms, are 2.76 for Ba, −1.29 for Se and −0.70 for S. A line's dipole needn't follow from the mean Born charges, since their principal values run from 2.18 to 3.32 for Ba, from −1.81 to −0.69 for Se and from −2.47 to 1.26 for S."]}, "run_times": {"this_property": ["r²SCAN+rVV10 finite-difference Γ-point phonons with their ground state, 2 runs (18 atoms): 8.0 min (48 k-points) and 16 min (192 k-points) on 16 vCPUs (Intel Xeon).", "r²SCAN DFPT permittivity and Born charges with their ground state (18 atoms, 48 k-points, further k-points of its own for the field's response): 70 s on 16 vCPUs (AMD EPYC).", "Together these used 6.8 vCPU-hours."]}}